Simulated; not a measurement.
{"formula": "MoCr3Ga2C2", "space_group": "P3m1", "property": "electric field gradients and quadrupole couplings", "method": {"name": "r²SCAN", "program": "dft", "known_error": "In our tests on 74 crystals, none a known magnet or with a U, 83 quadrupole couplings lay typically 10% from the measured ones, but small ones can be far off, and in four salts with nearly degenerate d orbitals Fe's Mössbauer splittings were mostly 1.6 to 3 times too large."}, "notes": ["The gradients are for atoms at rest. Vzz is the tensor's principal value of largest size. A coupling is the size of eQVzz/h, for the isotope's tabulated quadrupole moment Q (Stone, IAEA, INDC(NDS)-0833, 2021). A site's number counts its element's sites in the structure's order.", "The gradients are those of the magnetic state, whose order, uneven filling of the orbitals or slight distortion can give a site a gradient or an asymmetry that the structure's symmetry forbids. Where it makes a site's atoms differ, the largest is given. An NQR line leaves out the hyperfine field of that order, which would split it.", "The remaining notes are on the crystal's structure and ground state.", "r²SCAN puts the magnetic metals Cr, Fe and Co too low in energy beside many of their compounds, so one that has been made can seem unstable, most of all where that element is among its competing phases.", "r²SCAN can give a metal moments that are too large, or that the real one lacks, and can choose the wrong order."], "caution": "The crystal's structure or ground state is in some doubt; see the notes after the results.", "structure": {"cell": {"a": 2.986, "c": 12.729}, "sites": [["Mo", "1a", 0, 0, 0], ["Cr", "1a", 0, 0, 0.3355], ["Cr", "1b", "1/3", "2/3", 0.4971], ["Cr", "1b", "1/3", "2/3", 0.8227], ["Ga", "1a", 0, 0, 0.6606], ["Ga", "1b", "1/3", "2/3", 0.1684], ["C", "1c", "2/3", "1/3", 0.4165], ["C", "1c", "2/3", "1/3", 0.9022]], "relaxed_in": "r²SCAN", "starting_structure": "a calculated one from the Open Quantum Materials Database"}, "values": {"sites": {"Mo": {"Vzz_1e21_V_per_m2": -0.23, "asymmetry": 0.0, "isotope": "95Mo", "quadrupole_coupling_size_MHz": 0.12, "highest_NQR_line_MHz": 0.036}, "Cr1": {"Vzz_1e21_V_per_m2": 1.33, "asymmetry": 0.0, "isotope": "53Cr", "quadrupole_coupling_size_MHz": 4.83, "highest_NQR_line_MHz": 2.41}, "Cr2": {"Vzz_1e21_V_per_m2": 1.23, "asymmetry": 0.0, "isotope": "53Cr", "quadrupole_coupling_size_MHz": 4.47, "highest_NQR_line_MHz": 2.24}, "Cr3": {"Vzz_1e21_V_per_m2": 2.0, "asymmetry": 0.0, "isotope": "53Cr", "quadrupole_coupling_size_MHz": 7.26, "highest_NQR_line_MHz": 3.63}, "Ga1": {"Vzz_1e21_V_per_m2": -15.0, "asymmetry": 0.0, "Vzz_axis": "along c", "isotope": "69Ga", "quadrupole_coupling_size_MHz": 61.9, "highest_NQR_line_MHz": 31.0}, "Ga2": {"Vzz_1e21_V_per_m2": -14.2, "asymmetry": 0.0, "Vzz_axis": "along c", "isotope": "69Ga", "quadrupole_coupling_size_MHz": 58.7, "highest_NQR_line_MHz": 29.4}, "C1": {"Vzz_1e21_V_per_m2": 0.16, "asymmetry": 0.0}, "C2": {"Vzz_1e21_V_per_m2": 0.14, "asymmetry": 0.0}}}, "ground_state": {"method": "r²SCAN", "program": "dft", "energy_above_hull_meV_per_atom": 1, "magnetic_order": "ferrimagnetic", "kind_of_order_is_decided_in_this_method": false}, "notes_on_the_results": {"notes": ["By Löwdin's projections, Ga1's p orbital along the axis of Vzz holds 1.01 electrons, and the two across it 0.62 each on average; Ga2's p orbital along the axis of Vzz holds 0.99 electrons, and the two across it 0.63 each on average. These counts move charge from anions to cations, so they compare only between sites with like neighbours, and to about 0.03 electron. In our tests such counts followed large changes of a gradient, but not always those of about 10%.", "At Mo, Cr1, Cr2, Cr3, C1 and C2, a coarser mesh of k-points may change the gradient by up to a quarter, or by 0.04 × 10²¹ V/m² where it is small.", "The remaining notes are on the crystal's structure and ground state.", "The magnetic order is undecided, since the lowest states are too close to rank with confidence."]}, "run_times": {"this_property": ["r²SCAN single point with electric field gradients, 2 runs (8 atoms, spin-polarised): 62 s (1,764 k-points) and 83 s (4,500 k-points) on 16 vCPUs (AMD EPYC).", "r²SCAN single point (8 atoms, 1,156 k-points, spin-polarised): 34 s on 16 vCPUs (AMD EPYC).", "Together these used 48 vCPU-minutes."]}}